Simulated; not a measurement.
{"formula": "K2NaCeCl6", "space_group": "P2_1/c", "property": "Bader charges", "method": {"name": "r²SCAN+U (U = 1 eV on Ce), with Bader's analysis of the density", "program": "our DFT code", "known_error": "In our tests on over 100 crystals, our DFT code's and VASP's mean charges of an element differed by 0.01 e in the median, and by about 0.3 e at most, in perchlorates, where our DFT code's match a calculation with all the electrons."}, "notes": ["A Bader charge is not an oxidation state: in a salt it's usually smaller, and in an alloy it also counts how the atoms share the space.", "Our own script averages the atoms' charges, and gives any maximum of the density on a bond between two like atoms of a non-metal or metalloid to those atoms.", "The remaining notes are on the crystal's structure and ground state.", "In our tests on UO₂, CeO₂ and CeF₃, the gap in r²SCAN+U was about 1 to 3 eV too narrow (against the measured gaps in Chen and Kaltsoyannis, J. Phys. Chem. C 126, 11426, 2022; Lukens et al., Chemical Science, 2023; and Itoh et al., Journal of Luminescence, 2009).", "r²SCAN+U can choose the wrong magnetic order, or give one to a crystal that really has none."], "caution": "The crystal's structure or ground state is in some doubt; see the notes after the results.", "values": {"mean_charges_e": {"K": 0.88, "Na": 0.89, "Ce": 2.09, "Cl": -0.79}, "mean_basin_volumes_Å3": {"K": 22.2, "Na": 9.3, "Ce": 19.9, "Cl": 36.9}}, "structure": {"cell": {"a": 7.302, "b": 7.727, "c": 12.677, "beta": 123.94}, "sites": [["K", "4e", 0.2188, 0.0753, 0.7459], ["Na", "2a", 0, 0, 0], ["Ce", "2d", 0.5, 0, 0.5], ["Cl", "4e", 0.1391, 0.1949, 0.4444], ["Cl", "4e", 0.2497, 0.7022, 0.4401], ["Cl", "4e", 0.3641, 0.038, 0.2499]], "relaxed_in": "r²SCAN+U (U = 1 eV on Ce)", "starting_structure": "a calculated one from the Alexandria database"}, "ground_state": {"method": "r²SCAN+U", "program": "our DFT code", "energy_above_hull_meV_per_atom": 27, "magnetic_order": "ferromagnetic", "kind_of_order_is_decided_in_this_method": false}, "notes_on_the_results": {"notes": ["The remaining notes are on the crystal's structure and ground state.", "The magnetic order is undecided, since the lowest states are too close to rank with confidence. The spins lie 7.3 Å or more apart and hardly couple, so they would be paramagnetic at all but the lowest temperatures."]}, "run_times": {"this_property": ["Our DFT code, r²SCAN+U single point with Bader charges (20 atoms, 72 k-points, spin-polarised): 56 s on 16 vCPUs (Intel Xeon)."]}}